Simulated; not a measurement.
{"formula": "CsMnAs", "space_group": "P4/nmm", "property": "infrared spectrum", "method": {"name": "r²SCAN+rVV10, from the harmonic vibrations at Γ and the Born charges, with those charges from Berry phases, and with the electronic permittivity in HSE06", "program": "dft", "known_error": "In our tests of r²SCAN on 200 measured infrared and Raman lines of 41 crystals, half of the frequencies were within 1.6% and nine in ten within 7%, soft ones worst, but no intensity was compared with a measurement; none of those tests was on a magnet."}, "notes": ["In our tests HSE06's electronic permittivity was 5% below the measured one in MnO, and 7 to 25% below PBEsol+U's in four oxides.", "By symmetry, the optical modes are 2A1g + B1g + 3Eg, seen in Raman spectra alone; and 2A2u + 2Eu, seen in infrared spectra alone.", "Only a few kinds of bond are examined in naming a mode's motion, so it may also stretch others.", "The lines are at their harmonic, transverse frequencies. Stability away from Γ wasn't calculated. Intensities are areas, averaged over directions and for a mole of the formula as it's written. A relative one has the largest as 100, and is null where symmetry forbids the line. Brackets give the direction of the field that is absorbed. Only the main shares of the kinetic energy are given.", "The remaining notes are on the crystal's structure and ground state.", "Without a U, the gap in r²SCAN+rVV10 of a compound with moments on an open d shell can be several times too narrow.", "r²SCAN+rVV10 can choose the wrong magnetic order, or give one to a crystal that really has none."], "caution": "The crystal's structure or ground state is in some doubt; see the notes after the results.", "structure": {"origin_choice": 2, "cell": {"a": 4.389, "c": 8.779}, "sites": [["Cs", "2c", 0.25, 0.25, 0.3537], ["Mn", "2a", 0.75, 0.25, 0], ["As", "2c", 0.25, 0.25, 0.8413]], "relaxed_in": "r²SCAN+rVV10", "starting_structure": "a calculated one from the Materials Project"}, "values": {"infrared_active_lines": 4, "strongest_line_cm-1": 199, "its_intensity_km_per_mol": 314, "total_intensity_km_per_mol": 390, "highest_polar_longitudinal_frequency_cm-1": 229, "lines": [{"frequency_cm-1": 62, "symmetry": "Eg", "relative_intensity": null, "raman_active": true, "kinetic_energy": "Cs 95%"}, {"frequency_cm-1": 80, "symmetry": "Eu (⊥ c)", "relative_intensity": 9, "raman_active": false, "kinetic_energy": "Cs 49%, Mn 26%, As 24%"}, {"frequency_cm-1": 80, "symmetry": "A1g", "relative_intensity": null, "raman_active": true, "kinetic_energy": "Cs 96%"}, {"frequency_cm-1": 92, "symmetry": "A2u (∥ c)", "relative_intensity": 10, "raman_active": false, "kinetic_energy": "Cs 49%, As 34%, Mn 17%"}, {"frequency_cm-1": 113, "symmetry": "Eg", "relative_intensity": null, "raman_active": true, "kinetic_energy": "As 57%, Mn 39%"}, {"frequency_cm-1": 157, "symmetry": "B1g", "relative_intensity": null, "raman_active": true, "kinetic_energy": "Mn 100%", "motion": "stretches Mn–As"}, {"frequency_cm-1": 162, "symmetry": "A1g", "relative_intensity": null, "raman_active": true, "kinetic_energy": "As 96%"}, {"frequency_cm-1": 199, "symmetry": "Eg", "relative_intensity": null, "raman_active": true, "kinetic_energy": "Mn 61%, As 39%", "motion": "stretches Mn–As"}, {"frequency_cm-1": 199, "symmetry": "Eu (⊥ c)", "relative_intensity": 100, "raman_active": false, "kinetic_energy": "Mn 53%, As 47%", "motion": "stretches Mn–As"}, {"frequency_cm-1": 224, "symmetry": "A2u (∥ c)", "relative_intensity": 6, "raman_active": false, "kinetic_energy": "Mn 62%, As 37%", "motion": "stretches Mn–As"}]}, "ground_state": {"method": "r²SCAN+rVV10", "program": "dft", "energy_above_hull_meV_per_atom": 0, "magnetic_order": "antiferromagnetic"}, "notes_on_the_results": {"notes": ["The Born charges, as means over directions and each element's atoms, are 1.25 for Cs, 1.22 for Mn and −2.47 for As. A line's dipole needn't follow from the mean Born charges, since their principal values run from 0.26 to 1.70 for Mn and from −2.90 to −1.60 for As.", "The remaining notes are on the crystal's structure and ground state.", "The crystal's relaxation moved far from the starting structure."]}, "run_times": {"this_property": ["r²SCAN+rVV10 finite-difference Γ-point phonons with their ground state (12 atoms, 64 k-points, spin-polarised): 63 s on 16 vCPUs (AMD EPYC).", "r²SCAN+rVV10 single point with Berry-phase polarisation, 9 runs (12 atoms, 243 k-points, spin-polarised): 13 to 65 s each on 16 vCPUs (AMD EPYC), summing to 5.2 min.", "HSE06 single point (12 atoms, 32 k-points, spin-polarised): 28 s on 16 vCPUs (AMD EPYC).", "HSE06 DFPT permittivity and Born charges with their ground state (12 atoms, 32 k-points, 576-point k-mesh for the field's response in a reduced basis, 9-point k-mesh for the exact exchange in that response, spin-polarised): 82 min on 32 vCPUs (Intel Xeon).", "Together these used 46 vCPU-hours."]}}